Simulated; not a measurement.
{"formula": "Na4PbSi2S6", "space_group": "C2", "property": "relaxed structure and formation energy", "method": {"name": "r²SCAN", "program": "dft", "known_error": "On compounds other than oxides and halides in our tests, it missed measured formation enthalpies by 0.06 eV per atom and volumes by 1.6% on average. Its competing phases and elements may have used any of our builds. Put on one zero, their energies agreed within 0.13 meV per atom in nine of ten, but about one magnetic run in fifty ended in another state."}, "notes": ["A learned potential took the relaxation's first steps, and DFT finished it. No distortion of lower symmetry was looked for, except any that an order of spins or orbitals brings, so the crystal may be unstable against one.", "The values with spin–orbit coupling rest on a further run, with no atom moved. All the others leave it out. In our tests on four compounds of Pb, formation energies lay 0.12 eV per atom below measured enthalpies on average without the coupling, and 0.03 below with it.", "The hull is built from a list of measured and predicted phases of these elements, in the same method. Most of those were relaxed by a learned potential and then loosely by DFT, which in a few left the potential's cell as it was.", "Without spin–orbit coupling, which lowers free atoms of Tl, Pb, Bi and Po, the cohesive energy is too high.", "A label such as Na1 counts that element's sites, in the structure's order.", "The formation energy is relative to bcc Na, fcc Pb, diamond Si and orthorhombic S₈.", "Our list of phases has no other structure of this formula, so none was compared.", "The gap in r²SCAN is typically 20 to 30% too narrow, by our tests.", "With spin–orbit coupling a gap in r²SCAN is usually too narrow, so it needn't be nearer the real one than the gap without."], "structure": {"cell": {"a": 6.771, "b": 11.683, "c": 7.647, "beta": 107.28}, "sites": [["Na", "2a", 0, 0, 0], ["Na", "2a", 0, 0.321, 0], ["Na", "2a", 0, 0.6447, 0], ["Na", "2b", 0, 0.4882, 0.5], ["Pb", "2b", 0, 0.1575, 0.5], ["Si", "4c", 0.0514, 0.8223, 0.659], ["S", "4c", 0.2184, 0.8237, 0.251], ["S", "4c", 0.2306, 0.6703, 0.7485], ["S", "4c", 0.2355, 0.9723, 0.75]], "relaxed_in": "r²SCAN", "before_relaxation": {"source": "a calculated one from the Open Quantum Materials Database", "space_group": "C2", "cell": {"a": 6.801, "b": 11.725, "c": 7.677, "beta": 107.23}, "sites": [["Na", "2a", 0, 0, 0], ["Na", "2a", 0, 0.3212, 0], ["Na", "2a", 0, 0.6438, 0], ["Na", "2b", 0, 0.4871, 0.5], ["Pb", "2b", 0, 0.1572, 0.5], ["Si", "4c", 0.0511, 0.8218, 0.659], ["S", "4c", 0.2184, 0.8228, 0.2505], ["S", "4c", 0.2312, 0.6698, 0.7483], ["S", "4c", 0.2347, 0.9723, 0.7491]]}}, "values": {"formation_energy_eV_per_atom": -1.138, "energy_above_hull_meV_per_atom": 0, "cohesive_energy_eV_per_atom": 3.77, "band_gap_eV": 2.67, "gap_is_direct": false, "least_direct_gap_eV": 3.03, "density_g_per_cm3": 3.15, "volume_Å3_per_atom": 22.21, "magnetic_order": "none", "formation_energy_with_spin_orbit_eV_per_atom": -1.118, "band_gap_with_spin_orbit_eV": 2.16, "least_direct_gap_with_spin_orbit_eV": 2.54, "dimensions_of_bonding": 3, "is_polar": true, "nearest_neighbours_Å": {"Si–S": 2.13, "Na–S": 2.82, "Pb–S": 2.98}, "neighbours": {"Na1, Na2 and Na3": "6 S at 2.82 to 3.08 Å [NaS₆ octahedron, angles 76 to 103°]", "Na4": "6 S (4 at 2.97 and 2 at 2.99 Å) [NaS₆ octahedron, angles 86 to 99°]", "Pb": "6 S (2 at 2.98, 2 at 3.00 and 2 at 3.01 Å) [PbS₆ octahedron, angles 87 to 99°]", "Si": "3 S (1 at 2.13, 1 at 2.14 and 1 at 2.15 Å) and 1 Si at 2.32 Å [SiS₃, with angles of 111°]", "S1, S2 and S3": "1 Si at 2.13 to 2.15 Å, 4 Na at 2.82 to 3.08 Å and 1 Pb at 2.98 to 3.01 Å"}, "shortest_distances_of_other_pairs_Å": {"Na–Si": 3.36, "Na–Na": 3.75, "Na–Pb": 3.86}, "lowest_mixture_of_other_formulas": [{"formula": "Na4Si2S5", "space_group": "P-1", "share_of_atoms": 0.846, "formation_energy_eV_per_atom": -1.196, "structure_is_by_analogy": true}, {"formula": "PbS", "space_group": "Fm-3m", "share_of_atoms": 0.154, "formation_energy_eV_per_atom": -0.666, "structure_is_from": "the Materials Project"}], "energy_above_that_mixture_meV_per_atom": -24}, "notes_on_the_results": {"notes": ["Through their 6 S, Na1 to Na3 each share edges with 8 Na, 2 Pb and 2 Si, and corners with 2 Na (Na–S–Na 170 to 172°), 2 Pb and 2 Si. Through its 6 S, Na4 shares edges with 6 Na and 3 Pb, and corners with 6 Na (Na–S–Na 170 to 172°) and 6 Si. Through its 6 S, Pb shares edges with 9 Na, and corners with 6 Na and 6 Si. Through its 3 S, Si shares edges with 3 Na, and corners with 6 Na and 3 Pb.", "The relaxed crystal is itself among the listed phases, one from OQMD.", "No moments survive from a start with parallel spins.", "The band gap is indirect, from the zone-boundary point k = (0, 0, 0.5) to a point near k = (0.32, 1, −0.2). The least direct gap lies at the zone-boundary point k = (0, 0, 0.5). Here k is in the reciprocal axes of the conventional cell."]}, "run_times": {"relaxation_and_ground_state": ["The learned potential PET-MAD, first guess at the structure, which DFT may not use (13 atoms): 14 s on 4 vCPUs (Intel Xeon).", "r²SCAN single point, 2 runs (13 atoms): 5 s (3×3×3 k-mesh) and 12 s (32 k-points, spin-polarised) on 4 vCPUs (AMD EPYC).", "r²SCAN relaxation (13 atoms, 32 k-points, 7 steps): 15 s on 4 vCPUs (AMD EPYC).", "r²SCAN relaxation (13 atoms, 180 k-points, 2 steps): 16 s on 16 vCPUs (Intel Xeon).", "r²SCAN single point with band energies (13 atoms, 32 k-points, bands at 78 k-points): 12 s on 16 vCPUs (Intel Xeon).", "r²SCAN single point with band energies, 2 runs (13 atoms, 32 k-points): 6 s (bands at 10 k-points) and 12 s (bands at 51 k-points) on 4 vCPUs (AMD EPYC).", "r²SCAN+SOC single point with band energies, 2 runs (13 atoms, 3×3×3 k-mesh): 14 s (bands at 12 k-points) and 17 s (with a search for the band edges over many further k-points) on 16 vCPUs (Intel Xeon).", "Together these used 20 vCPU-minutes."]}}